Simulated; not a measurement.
{"formula": "La8CoNi2Ir", "space_group": "P2/m", "property": "optical response and colour of a metal", "method": {"name": "r²SCAN", "program": "dft", "known_error": "In our tests on 21 metals, its reflectance near 633 nm missed the measured one by 4 percentage points in the median, but by 19 to 28 in copper, TiN and AuAl₂, and in an earlier test by 38 in VN."}, "notes": ["The spectrum is that of independent particles, without local fields or spin–orbit coupling. The free electrons' damping isn't calculated, but taken as 0.1 eV. The transitions between bands are smeared by 0.1 eV, and their lifetimes, which would smooth peaks and dips, are left out.", "A reflectance is a flat surface's at normal incidence, and the colour is that of its mirror reflection in daylight. They and ε are means over polarisations. The film is free-standing and has that mean ε, and the sunlight is AM1.5G. The sphere is far smaller than the wavelength, and a value for a range is a mean over photon energy.", "r²SCAN misplaces the f levels of La, so the transitions from or to them are unreliable.", "The lowest plasmon is taken as the first energy at which ε₁ rises through zero with an ε₂ under 2, or under 5 if that zero is sharp. The strongest peak of energy loss can lie far higher. Over 8 eV ε₁ often grazes zero, so the plasmon can be many eV wide, and another zero could have counted. Its energy hasn't been tested against measurement.", "The remaining notes are on the crystal's structure and ground state.", "r²SCAN puts the magnetic metals Cr, Fe and Co too low in energy beside many of their compounds, so one that has been made can seem unstable, most of all where that element is among its competing phases."], "structure": {"cell": {"a": 6.419, "b": 8.492, "c": 6.816, "beta": 92.28}, "sites": [["La", "2m", 0.3749, 0, 0.2613], ["La", "2n", 0.3821, 0.5, 0.2603], ["La", "4o", 0.1309, 0.2399, 0.7747], ["Co", "1a", 0, 0, 0], ["Ni", "2l", 0.5, 0.25, 0.5], ["Ir", "1b", 0, 0.5, 0]], "relaxed_in": "r²SCAN", "starting_structure": "a calculated one from the Alexandria database"}, "values": {"unscreened_plasma_energy_of_free_electrons_eV": 2.37, "least_unscreened_plasma_energy_over_polarisations_eV": 2.02, "polarisation_of_plasmon_and_onset": "in the direction in which the crystal conducts best", "lowest_plasmon_eV": 9.9, "interband_onset_eV": null, "reflectance_percent": {"450 nm": 48, "550 nm": 50, "633 nm": 53, "650 nm": 53}, "permittivity_at_633_nm": {"ε1": -1.3, "ε2": 17}, "interband_ε2": {"0.5 eV": 48, "0.75 eV": 42, "1 eV": 38, "1.25 eV": 31, "1.5 eV": 24, "2 eV": 17, "3 eV": 13, "5 eV": 5.3}, "plasmonic_quality_−ε1/ε2_at_633_nm": 0.08, "colour_CIELAB": {"L*": 76, "a*": 2, "b*": 2, "C*": 3}, "sunlight_absorbed_by_an_opaque_piece_percent": 44, "daylight_through_a_10_nm_film_percent": 29, "width_of_hyperbolic_range_eV": 0.0, "absorption_of_a_small_sphere_in_water_um2_per_um3": {"400 to 700 nm": 17, "700 to 1350 nm": 5.4}, "mean_interband_ε2_from_800_to_2500_nm": 36}, "ground_state": {"method": "r²SCAN", "program": "dft", "energy_above_hull_meV_per_atom": 66, "magnetic_order": "none"}, "notes_on_the_results": {"notes": ["The free electrons' plasma energy is 2.37 eV (2.8 at 13° from a, 2.2 along b and 2.0 at 11° from c). The plasmon is given for light polarised in the direction in which the crystal conducts best. That polarisation's ε₁ first rises through zero at 1.56 eV, but with an ε₂ of 16 that is too damped to count as a plasmon. The lowest zero that is sharp, or has little loss, is the plasmon at 9.90 eV.", "For light polarised in the direction in which the crystal conducts best, the ε₂ of the transitions between bands is already over 1 at 0.3 eV, the lowest energy that is looked at, so no onset is given. A clear window, in which it stays under 1 just above the plasmon, is looked for only where the plasmon lies under 5 eV.", "At 633 nm, by axis, ε is −3.2 + 15i along b, −2.3 + 20i perpendicular to the ab plane and 1.5 + 17i along a. Depending on the polarisation, the reflectance runs from 49 to 56%, a contrast of 7 points.", "The absorption of a small sphere of it in water has no strong, clear peak between 0.5 and 5 eV, but rises to 102 μm² per μm³ by 5 eV. The sphere's plasmon needs ε₁ near −3.5 and a small ε₂.", "From 0.38 eV to 3.31 eV, ε₁ is negative for one polarisation and positive for another. But to count as hyperbolic it has to be larger in size than ε₂ in both, and no such range is 0.05 eV wide. Within that stretch it comes nearest at 1.29 eV, where ε is −13 + 37i along b and 10 + 31i at 16° from c."]}, "run_times": {"this_property": ["r²SCAN single point with independent-particle optics (12 atoms, 168 k-points, 84-point k-mesh for the optics, 297 bands, k·p interpolation between the k-points): 63 s on 16 vCPUs (AMD EPYC)."]}}